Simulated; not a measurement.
{"film": "NiSi2", "face": "NiSi₂(111)", "precursor": "Ni(iPr-dad)2", "co_reactants": ["SiCl4", "H2"], "abbreviations": {"iPr-dad": "1,4-diisopropyl-1,4-diazabutadiene, C8H16N2"}, "about": "A calculated cycle of thermal atomic layer deposition (ALD), in growth on one face of the film itself, so it says nothing of nucleation on another material. Its values are calculated, and use a measurement only where they say so. The precursor and the process may never have been tried, and volatility wasn't calculated. * marks an adsorbed species, (g) a gas and (s) a solid. Formulas show which atoms are joined, and no multiple bonds.", "caveat": "In rev-vdW-DF2's tests of this slab with Cl, CO and an adatom, a finer k-mesh than the energies' moved an energy of adsorption by up to 0.02 eV (2.5%), a wider cell (where the site was the same) by 0.009 eV (1.1%), and more held layers by 0.01 eV (1.2%), where the percentages are of those energies' mean size.", "series": ["Thermal ALD on NiSi₂(111) with SiCl4 and then H2, in which the metal's precursor changes", "Thermal ALD on NiSi₂(111) from Ni(iPr-dad)2, in which the co-reactant changes", "Thermal ALD from Ni(iPr-dad)2 and SiCl4 and then H2, in which the film or its face changes"], "conditions": "Ni(iPr-dad)2 at 10 Pa for 2 s, then SiCl4 at 100 Pa for 10 s, then H2 at 100 Pa for 10 s, each followed by 5 s in vacuum.", "method": {"slab": "The slab was cut from the crystal at rev-vdW-DF2's lattice (a = 5.437 Å), and is 10.9 Å thick, with its lowest 50% of atoms held and Si outermost. In rev-vdW-DF2 it had the lowest surface energy of 18 endings of 9 low-index faces that aren't polar, each in its smallest cell, at chemical potentials midway between those of the film's equilibria with its two neighbouring solids.", "dft": "Plane-wave PAW DFT in our DFT code. Each adsorbed fragment and each step was calculated alone on a slab about 11 to 14 Å wide. Learned potentials proposed poses and paths, and rev-vdW-DF2 gave the structures and the adsorbates' harmonic vibrations. r²SCAN+rVV10, optB88-vdW and RPBE are single points on those. optB88-vdW is close kin to rev-vdW-DF2, so their agreement shows little. RPBE has no dispersion, and can leave a molecule unbound on those structures, which acts as a false barrier to its landing, so its kinetics means little for bulky precursors.", "network": "The steps were listed by rule: the loss of each ligand, the scissions of small fragments, chosen transfers of H and of ligands, and the ways to volatile products. A step outside that list may be faster. A metal complex or silane that any of our cycles doses is taken only in the pose in which it lands, even where a step makes it on the face. Some have a form that is lower by 0.2 to about 2 eV, so such a step can be far too slow. A larger ligand breaks down only by the one or two routes that a rough search with the learned potential PET-MAD found easiest, and takes H in one order. That choice matters: for one Ru precursor, adding other cycles' carbon fragments cut the growth 7 to 600 times, and the precursor's own deposition thousands of times.", "rates": "Harmonic transition-state theory, on the adsorbates' own modes less a saddle's lowest, with those under 50 cm⁻¹ raised to that, and ideal gases with their full entropy. There's no tunnelling, and equivalent paths count once. Diffusion and a molecule's landing in its adsorbed state are assumed to have no barrier. An atom joins or leaves a solid, with no barrier, as a bare adatom. On a flat face a lone one usually lies well above the solid, so the last ligand may leave more easily at a real step or island. A metal atom can also do so with one of the face's O, as at a kink, and in a further run with one halogen. Either can give etching, which may or may not be real. Where DFT's layers of a compound film's own elements, or of Al or Zn, gather into islands, atoms also pass straight between those and the solids, which can speed etching as well as growth, though a step's values are a lone adatom's. Other atoms first have to leave theirs.", "simulation": "Our own mean-field rate equations, with 15 sites a nm² and nothing fitted to measurements, ran from the clean face for up to 100 cycles. Residues can go on building up for thousands, so even a growth that isn't marked as still changing may later fall, or stop. By-products never return, one with a metal, Si or B but no C or H leaves no faster than its vapour pressure in that functional allows (where it isn't also a reactant, and the calculated solids and 100 Pa of O2 can make it up; RPBE's is often many powers of ten above the others', and can give false etching), and the face keeps its structure. In a cycle, residues stay on top and block the face, and a solid that their chemical potentials favour is only noted. The precursor was also run by itself, on the steps that all its cycles on this face share, and once more with its metal's carbides, nitrides, oxides and phosphides free to grow and one atomic layer of the film within reach. Any carbon of its own can also become graphite, with no barrier, in a third such run, and in no other. In those three its own O, and its N except on a nitride, are crowded as its other fragments are. No other solid has a surface of its own, so the model can miss the growth of an oxide that ends a real window. The cycles ended sooner only where they repeated exactly, or were very slow to integrate. Any others are marked as still changing if their deposit varied by over 5% plus 0.005 atoms a nm² in the last 30, unless they swing. A swing's mean can depend on the time steps. The metal and each calculated compound of the film's two elements can grow, with no barrier to nucleation or to mixing, though a bare metal atom reaches a compound only through its pure solid, and one atomic layer of the earlier film can react in each cycle, or in the whole of a reactant's run by itself. Many windows rest on that depth. Si or B that nothing takes up stays adsorbed, so its dose limits itself by assumption. Bare foreign adatoms that are under 1e-20 a site name no solid, unless the face also holds islands of them, or bare carbon chains.", "crowding": "A fragment's binding weakens as in DFT's layers of it, or of one with the same two or more atoms other than H, and steeply beyond the densest, which a small cell can make too sharp for a large ligand. Any other, and NH3, is raised by the layer's spreading pressure times its van der Waals footprint, and if it's volatile by at most its binding. Any attraction in DFT's layers is left out, unless single atoms gather into islands. A gas with a calculated vapour pressure counts as volatile above 1e-4 Pa, a sharp switch that can itself start or stop the growth. Only this cycle's own layers lend their curves, so another cycle on this face may crowd the same fragment differently. A molecule that may lie on top of the layer takes almost no room, so one that evaporates slowly can pile up past a layer. A metal complex's saddle is raised as its reactants are, and any other by the mean of its two sides. There are no hydrogen bonds between unlike species, so NH3 and H2O are hindered too much. In 5678 of our rev-vdW-DF2 calculations of a fragment or a saddle in a layer of another, made after this rule was chosen, the mean rise was 0.52 eV, and 0.80 eV by this rule, whose mean error was 0.50 eV (77% of the rises' mean size). 40% of those layers were of O, CO, Cl or F, and 75% on pure metals. A full layer can jam, since a step's products need their whole size in it, which can give a false lack of growth. Growth can be very sensitive to those sizes: making one residue 7% smaller cut one cycle's a hundredfold, and giving fragments that differ only in H their own sizes, in place of one, moved some onsets by over 200 K, in several functionals alike. The model also assumes that H crowds only H, that bare metal atoms crowd only each other, that a co-reactant's own O, N, halogen, Si, B, Al or Zn species crowd only each other (but for O beside a halide or oxide precursor), and that all the rest crowd each other. In DFT's layers those groups do crowd each other. The assumption stands in for a real layer's defects and for reactions on top of it, so the groups' amounts can add up to more than a real face holds. One further run has a single group. Where a layer was calculated in two cells, and its lone fragment binds more strongly in the wider one than in the narrower, that gain is left out, as is any smaller repulsion."}, "checks_against_measurements": ["This model missed our pass mark against published processes (70% of each outcome right, and temperatures within 50 K, better than guessing their median and 75% in order). So did an earlier version, whose cases guided its changes. It ran at its own doses, on flat faces, and is fitted to no case, but wasn't built blind to any. Growth counted, self-limited or not, at any temperature that the paper tried, unless one foreign solid stayed favoured. The figures are rev-vdW-DF2's. Its new cases are too few for a pass. Of 6 processes that grew the metal, it grew it in 3, but all of those are just old cases with one more dose. In 6 that grew an oxide or a nitride, it grew no metal, but nothing else either. For 7 precursors, its temperatures of decomposition were a mean 219 K from the published ones (42% of the absolute temperature; +162 K with its sign), or 120 K (23%; +40 K) if their carbon can become graphite, against 85 K for guessing their median. Many of the published ones are only upper bounds, and one is disputed. On the old cases, which are no test of the changes, it grew the metal in 19 of the 24 that did (RPBE in 4, and rev-vdW-DF2 in 2 if every adsorbate crowds every other), and wrongly in 3 of the 11 that didn't. It was off by 78 K (16%; +58 K) in 18 lowest reported temperatures of growth, against 47 K for guessing, and by 267 K (50%; +255 K) in 8 of decomposition, or 126 K (24%; +37 K) with graphite, against 86 K. Temperatures outside 50 to 650 °C count as those ends, and without graphite 9 of the 15 precursors didn't decompose below 650 °C. Most of the processes that grew the metal burn the ligands of Ru, Rh or Ir, and none confirms the model's growth from a chloride, or of a silicide or an aluminide.", "Against the tabulated enthalpies of 26 whole reactions of 12 precursors (halides, carbonyls and RuO₄), for each molecule of precursor, the mean absolute error was 1.57 eV (47% of the mean size) in rev-vdW-DF2, 1.59 (47%) in r²SCAN+rVV10, 1.94 (57%) in optB88-vdW and 1.76 (52%) in RPBE. Every one was too far uphill in every method, so the methods' spread doesn't show this error. VASP repeated three of them in all but RPBE, and was a further 0.05 to 0.36 eV uphill (2% to 13% of the error). In rev-vdW-DF2, 93 differences between them of over 0.3 eV (5.1 on average) were 15% off, and 95% had the right sign. So rev-vdW-DF2 missed our pass mark (0.5 eV and 15%). For 3 that burn two precursors' ligands, the mean absolute error was 5.53 eV (8.9% of the mean size) in rev-vdW-DF2, 4.46 (7.1%) in r²SCAN+rVV10, 5.67 (9.1%) in optB88-vdW and 4.88 (7.8%) in RPBE. So rev-vdW-DF2 missed our pass mark (the same).", "Against 15 barriers of small molecules on Ru, Rh, Ir and NiAl, derived from measurements (three are those of functionals that match molecular beams, one of them RPBE), the mean absolute error was 0.41 eV (46% of the mean size) in rev-vdW-DF2, 0.50 (55%) in r²SCAN+rVV10, 0.35 (39%) in optB88-vdW and 0.16 (18%) in RPBE. On average rev-vdW-DF2 put the 7 from the gas 0.56 eV (77%) too low, the 5 splittings on the surface 0.29 eV (31%) too low and the 3 recombinations 0.28 eV (22%) too high. In rev-vdW-DF2, 29 differences between them of over 0.2 eV (0.87 on average) were 58% off, and 86% had the right sign. So rev-vdW-DF2 missed our pass mark (0.2 eV and 25%, with differences under 50% off and 85% right in sign). RPBE met it. Trends between faces are barely tested. No measured case had a halogen, a precursor or a large ligand, or was on Mo or a silicide.", "Against 9 binding energies of H, O and small molecules on Ru, Rh and Ir, derived from measurements, the mean absolute error was 0.33 eV (29% of the mean size) in rev-vdW-DF2, 0.49 (43%) in r²SCAN+rVV10, 0.33 (29%) in optB88-vdW and 0.29 (25%) in RPBE. In rev-vdW-DF2, all of them were too strong. RPBE's error is mostly that of NH₃ and two alkanes, which it binds too weakly or not at all. In rev-vdW-DF2, 7 differences between them of over 0.2 eV (0.61 on average) were 25% off, and 100% had the right sign. So rev-vdW-DF2 missed our pass mark (0.2 eV and 25%, with differences under 50% off and 85% right in sign). Trends between faces are barely tested. No measured case had a halogen, a precursor or a large ligand, or was on Mo or a compound."], "this_network": {"fragments": 93, "steps": {"with a saddle": 124, "with no saddle on their lowest proposed path": 2, "with an estimated top": 2, "dropped, since a fragment of theirs falls apart by itself": 1}, "layers": 18}, "how_steps_are_given": "Each functional's list is the reaction energy and the barrier (electronic, in eV), and log10 of the rate constant per second at 200, 300 and 400 °C. All are for the bare face, and count from reactants that lie apart, so crowding changes them. A rate is the constant times each reactant's coverage, and a landing's is for one site at its dose's pressure. The bonds and the prefactor are rev-vdW-DF2's, and the prefactor goes with the electronic barrier at 300 °C. The lists of fastest steps rank only scissions, chosen transfers and desorption, and not additions or most other reverse steps, which may be faster.", "cycle": {"simulation": "rev-vdW-DF2's at 375 °C", "outcome": "self-limited growth, off the film's composition, with solid C favoured", "its last cycle's balance for each Ni atom, to two figures, without traces but with side reactions, which an endless supply of gas can make huge": "Ni(iPr-dad)2(g) + SiCl4(g) + 0.46 H2(g) → 0.019 Ni3Si2(s) + 0.92 NiSi(s) + 1.6 CH3C(CH2)NH2(g) + 1.9 CH2CNH(g) + 0.062 SiCl2(g) + 2.2 C2H4(g) + 1.2 C2H2(g) + 0.52 HCN(g) + 0.08 CH3(g) + 4 HCl(g)", "route": "One closed route along that cycle's net flows, for one unit of NiSi. Others run beside it, so its net reaction needn't be the balance.", "net": {"reaction": "Ni(iPr-dad)2(g) + SiCl4(g) + 2 H2(g) → NiSi(s) + 2 CH3C(CH2)NH2(g) + 2 CH2CNH(g) + 3 C2H4(g) + 4 HCl(g)", "electronic energy, and free energy at 200, 300 and 400 °C with each gas at 1 bar, in eV": {"rev-vdW-DF2": [8.35, 1.81, 0.56, -0.68], "r²SCAN+rVV10": [8.98, 2.43, 1.19, -0.05], "optB88-vdW": [8.66, 2.12, 0.87, -0.37], "RPBE": [5.74, -0.81, -2.06, -3.29]}, "agreement": "The functionals disagree on the sign at 300 °C, where they differ by up to 3.25 eV, or 278% of its mean size.", "by_other_methods": {"about": "Enthalpy at 298 K, partly from measurement. The gases and the solid's free atoms are in each method, in Gaussians, with rev-vdW-DF2's vibrations. The atoms condense by their elements' measured enthalpies of sublimation (CRC Handbook, 2000), and a compound forms from its elements in rev-vdW-DF2. It has no spin–orbit coupling, whose lowering of a heavy atom would put deposition further downhill. No rate or simulation uses it. Against the tabulated enthalpies of 12 reductions of gaseous halides and oxides by H₂, the mean absolute error was 0.46 eV (20% of the mean size) in ωB97M-V, 0.55 (23%) in ωB97M(2) and 0.35 (15%) in CCSD(T). So ωB97M-V missed our pass mark (0.5 eV and 15%). On the 26 reactions by which the slabs' methods were checked, the mean absolute error was 0.72 eV (21% of the mean size) in ωB97M-V, 0.85 (25%) in ωB97M(2) and 0.32 (9.4%) in CCSD(T). On the 3 that burn ligands, the mean absolute error was 1.68 eV (2.7% of the mean size) in ωB97M-V, 1.68 (2.7%) in ωB97M(2) and 0.32 (2.1%) in CCSD(T) (on the 1 that gave a value). No scored case had Rh or Ir. The double hybrid ωB97M(2) can break down on Ni and Co complexes: it gives 4.0 eV for Ni(CO)4 → Ni + 4 CO, over twice CCSD(T)'s 1.9. No scored case had Co.", "enthalpy_at_25_°C_eV": {"ωB97M-V": 7.27, "ωB97M(2)": 7.94}}}, "doses": [{"dose": "Ni(iPr-dad)2", "sum": "2 NiSi(s) + Ni(iPr-dad)2(g) → Ni3Si2(s) + 2 CH3C(CH2)NH2(g) + 2 CH2CNH(g) + 3 C2H4(g)", "steps": [{"step": "Ni(iPr-dad)2(g) → Ni(iPr-dad)2*", "rev-vdW-DF2": [-1.28, 0.0, 3.6, 3.6, 3.6], "r²SCAN+rVV10": [-1.39, 0.0, 3.6, 3.6, 3.6], "optB88-vdW": [-1.49, 0.0, 3.6, 3.6, 3.6], "RPBE": [0.45, 0.45, -7.7, -6.6, -5.9]}, {"step": "Ni(iPr-dad)2* → Ni(iPr-dad)* + iPr-dad*", "note": "Its top isn't a converged saddle, but is held where a learned potential's was.", "rev-vdW-DF2": [-3.21, 0.69, 5.2, 6.5, 7.4], "r²SCAN+rVV10": [-3.64, 0.8, 4.0, 5.5, 6.6], "optB88-vdW": [-3.08, 0.62, 6.0, 7.1, 7.9], "RPBE": [-2.38, 0.96, 2.4, 4.2, 5.4], "log10_prefactor": 12.6}, {"step": "Ni(iPr-dad)* → Ni* + iPr-dad*", "rev-vdW-DF2": [-0.31, 0.65, 5.8, 7.0, 7.8], "r²SCAN+rVV10": [-0.31, 0.77, 4.5, 5.9, 6.9], "optB88-vdW": [-0.37, 0.61, 6.3, 7.4, 8.1], "RPBE": [-0.56, 0.46, 7.9, 8.7, 9.3], "bonds_at_the_saddle": "Ni–N 2.71 Å", "log10_prefactor": 12.7}, {"step": "iPr-dad* → CH3CH(CH3)NCHCNCH(CH3)CH3* + H*", "times": "2", "rev-vdW-DF2": [0.47, 1.18, 2.1, 4.0, 5.3], "r²SCAN+rVV10": [0.42, 1.18, 2.1, 4.0, 5.4], "optB88-vdW": [0.55, 1.3, 0.8, 2.9, 4.4], "RPBE": [0.62, 1.32, 0.6, 2.7, 4.3], "bonds_at_the_saddle": "C–H 1.48 Å", "log10_prefactor": 14.4}, {"step": "CH3CH(CH3)NCHCNCH(CH3)CH3* → CH3CH(CH3)NCHCNC(CH3)CH3* + H*", "times": "2", "rev-vdW-DF2": [0.33, 0.66, 7.3, 8.3, 9.0], "r²SCAN+rVV10": [0.28, 0.67, 7.3, 8.3, 9.0], "optB88-vdW": [0.33, 0.69, 7.0, 8.0, 8.8], "RPBE": [0.43, 0.74, 6.5, 7.6, 8.4], "bonds_at_the_saddle": "C–H 1.66 Å", "log10_prefactor": 14.1}, {"step": "CH3CH(CH3)NCHCNC(CH3)CH3* → CH3CH(CH3)NCHCNC(CH2)CH3* + H*", "times": "2", "rev-vdW-DF2": [-0.1, 0.8, 6.6, 7.9, 8.8], "r²SCAN+rVV10": [-0.3, 0.8, 6.6, 7.9, 8.8], "optB88-vdW": [-0.14, 0.8, 6.6, 7.8, 8.8], "RPBE": [-0.14, 0.78, 6.8, 8.0, 8.9], "bonds_at_the_saddle": "C–H 1.56 Å", "log10_prefactor": 14.9}, {"step": "CH3CH(CH3)NCHCNC(CH2)CH3* → CH3CH(CH3)NCHC* + CH3C(CH2)N*", "times": "2", "rev-vdW-DF2": [-0.04, 1.01, 2.7, 4.5, 5.8], "r²SCAN+rVV10": [0.01, 1.08, 1.9, 3.9, 5.2], "optB88-vdW": [-0.08, 0.98, 3.0, 4.7, 6.0], "RPBE": [-0.1, 1.05, 2.3, 4.1, 5.5], "bonds_at_the_saddle": "N–C 1.99 Å", "log10_prefactor": 13.4}, {"step": "CH3CH(CH3)NCHC* → CH3C(CH3)NCHC* + H*", "times": "2", "rev-vdW-DF2": [0.86, 1.31, 0.4, 2.5, 4.1], "r²SCAN+rVV10": [0.79, 1.34, 0.1, 2.3, 3.8], "optB88-vdW": [0.87, 1.34, 0.1, 2.3, 3.8], "RPBE": [0.88, 1.49, -1.5, 1.0, 2.7], "bonds_at_the_saddle": "C–H 1.78 Å", "log10_prefactor": 14.1}, {"step": "CH3C(CH3)NCHC* → CH3C(CH2)NCHC* + H*", "times": "2", "rev-vdW-DF2": [0.01, 0.57, 7.3, 8.1, 8.7], "r²SCAN+rVV10": [-0.08, 0.56, 7.5, 8.3, 8.8], "optB88-vdW": [-0.02, 0.58, 7.3, 8.1, 8.7], "RPBE": [0.2, 0.71, 5.9, 6.9, 7.7], "bonds_at_the_saddle": "C–H 1.61 Å", "log10_prefactor": 13.2}, {"step": "CH3C(CH2)NCHC* → CH2C(CH2)NCHC* + H*", "times": "2", "rev-vdW-DF2": [-0.27, 0.67, 6.4, 7.4, 8.1], "r²SCAN+rVV10": [-0.43, 0.65, 6.7, 7.6, 8.3], "optB88-vdW": [-0.26, 0.71, 6.0, 7.1, 7.9], "RPBE": [-0.14, 0.83, 4.7, 6.0, 7.0], "bonds_at_the_saddle": "C–H 1.65 Å", "log10_prefactor": 13.3}, {"step": "CH2C(CH2)NCHC* → CH2C(CH2)N* + CHC*", "times": "2", "rev-vdW-DF2": [0.5, 1.46, -0.8, 1.8, 3.7], "r²SCAN+rVV10": [0.45, 1.45, -0.7, 1.9, 3.8], "optB88-vdW": [0.41, 1.36, 0.3, 2.7, 4.5], "RPBE": [0.34, 1.43, -0.5, 2.1, 3.9], "bonds_at_the_saddle": "C–N 2.22 Å", "log10_prefactor": 14.7}, {"step": "CH2C(CH2)N* → CH2CN* + CH2*", "times": "2", "rev-vdW-DF2": [1.21, 1.84, -5.5, -2.2, 0.2], "r²SCAN+rVV10": [1.29, 1.87, -5.9, -2.5, -0.1], "optB88-vdW": [1.2, 1.89, -6.0, -2.6, -0.2], "RPBE": [1.1, 1.9, -6.2, -2.7, -0.3], "bonds_at_the_saddle": "C–C 2.23 Å", "log10_prefactor": 14.0}, {"step": "CH3C(CH2)N* + H* → CH3C(CH2)NH*", "times": "2", "rev-vdW-DF2": [-0.18, 1.08, 2.1, 4.0, 5.4], "r²SCAN+rVV10": [-0.07, 1.23, 0.6, 2.8, 4.3], "optB88-vdW": [-0.14, 1.14, 1.6, 3.6, 5.0], "RPBE": [-0.31, 1.14, 1.5, 3.5, 4.9], "bonds_at_the_saddle": "N–H 1.50 Å", "log10_prefactor": 13.6}, {"step": "CH3C(CH2)NH* + H* → CH3C(CH2)NH2*", "times": "2", "rev-vdW-DF2": [0.32, 0.94, 3.6, 5.3, 6.5], "r²SCAN+rVV10": [0.39, 1.0, 3.0, 4.8, 6.0], "optB88-vdW": [0.38, 0.97, 3.3, 5.1, 6.3], "RPBE": [0.25, 0.87, 4.4, 5.9, 7.0], "bonds_at_the_saddle": "N–H 1.49 Å", "log10_prefactor": 13.6}, {"step": "CH3C(CH2)NH2* → CH3C(CH2)NH2(g)", "times": "2", "rev-vdW-DF2": [1.14, 1.14, 5.7, 7.7, 9.0], "r²SCAN+rVV10": [1.33, 1.33, 3.7, 6.0, 7.6], "optB88-vdW": [1.15, 1.15, 5.6, 7.6, 8.9], "RPBE": [0.35, 0.35, 13.0, 13.1, 13.1], "log10_prefactor": 17.7}, {"step": "CH2CN* + H* → CH2CNH*", "times": "2", "rev-vdW-DF2": [-0.42, 1.15, 1.0, 3.0, 4.4], "r²SCAN+rVV10": [-0.38, 1.33, -0.9, 1.4, 3.1], "optB88-vdW": [-0.31, 1.21, 0.3, 2.4, 4.0], "RPBE": [-0.18, 1.32, -0.9, 1.5, 3.1], "bonds_at_the_saddle": "N–H 1.49 Å", "log10_prefactor": 13.1}, {"step": "CH2CNH* → CH2CNH(g)", "times": "2", "rev-vdW-DF2": [2.02, 2.02, -2.1, 1.5, 4.0], "r²SCAN+rVV10": [2.26, 2.26, -4.6, -0.6, 2.3], "optB88-vdW": [1.98, 1.98, -1.7, 1.8, 4.3], "RPBE": [1.14, 1.14, 7.4, 9.3, 10.7], "log10_prefactor": 19.3}, {"step": "CHC* + H* → C2H2*", "times": "2", "rev-vdW-DF2": [-0.86, 0.69, 6.3, 7.4, 8.3], "r²SCAN+rVV10": [-0.88, 0.79, 5.2, 6.6, 7.5], "optB88-vdW": [-0.81, 0.75, 5.6, 6.9, 7.8], "RPBE": [-0.79, 0.72, 5.9, 7.1, 8.0], "bonds_at_the_saddle": "C–H 1.50 Å", "log10_prefactor": 13.5}, {"step": "C2H2* + H* → CH2CH*", "times": "2", "rev-vdW-DF2": [-0.37, 1.01, 3.2, 5.0, 6.2], "r²SCAN+rVV10": [-0.29, 1.2, 1.1, 3.3, 4.8], "optB88-vdW": [-0.42, 1.03, 3.0, 4.8, 6.0], "RPBE": [-0.61, 1.0, 3.3, 5.0, 6.3], "bonds_at_the_saddle": "C–H 1.81 Å", "log10_prefactor": 13.8}, {"step": "CH2CH* + H* → C2H4*", "times": "2", "rev-vdW-DF2": [-0.43, 0.95, 2.3, 3.9, 5.1], "r²SCAN+rVV10": [-0.36, 1.05, 1.2, 3.0, 4.3], "optB88-vdW": [-0.38, 1.08, 0.9, 2.8, 4.1], "RPBE": [-0.35, 1.18, -0.2, 1.9, 3.3], "bonds_at_the_saddle": "C–H 1.72 Å", "log10_prefactor": 12.3}, {"step": "2 CH2* → C2H4*", "rev-vdW-DF2": [-0.92, 0.74, 4.8, 6.2, 7.2], "r²SCAN+rVV10": [-0.96, 0.72, 5.0, 6.4, 7.4], "optB88-vdW": [-0.93, 0.76, 4.7, 6.1, 7.1], "RPBE": [-1.06, 0.73, 4.9, 6.3, 7.3], "bonds_at_the_saddle": "C–C 2.28 Å", "log10_prefactor": 12.8}, {"step": "C2H4* → C2H4(g)", "times": "3", "rev-vdW-DF2": [1.13, 1.13, 5.5, 7.4, 8.8], "r²SCAN+rVV10": [1.31, 1.31, 3.6, 5.9, 7.5], "optB88-vdW": [1.15, 1.15, 5.3, 7.3, 8.7], "RPBE": [0.57, 0.57, 11.5, 12.4, 13.0], "log10_prefactor": 17.4}, {"step": "Ni* → Ni(s)", "reaction_energy_eV": {"rev-vdW-DF2": 0.28, "r²SCAN+rVV10": 0.28, "optB88-vdW": 0.23, "RPBE": 0.4}}, {"step": "3 NiSi(s) → Ni3Si2(s) + Si*", "times": "2/3", "reaction_energy_eV": {"rev-vdW-DF2": 0.52, "r²SCAN+rVV10": 0.54, "optB88-vdW": 0.48, "RPBE": 0.37}}, {"step": "1/2 Ni(s) + Si* → 1/2 NiSi2(s)", "times": "2", "reaction_energy_eV": {"rev-vdW-DF2": -0.59, "r²SCAN+rVV10": -0.73, "optB88-vdW": -0.47, "RPBE": -0.49}}, {"step": "3/4 NiSi2(s) → 1/4 Ni3Si2(s) + Si*", "times": "4/3", "reaction_energy_eV": {"rev-vdW-DF2": 0.2, "r²SCAN+rVV10": 0.36, "optB88-vdW": 0.12, "RPBE": 0.12}}]}, {"dose": "SiCl4", "sum": "Ni3Si2(s) + SiCl4(g) → 3 NiSi(s) + 4 Cl*", "steps": [{"step": "SiCl4(g) → SiCl4*", "rev-vdW-DF2": [-0.4, 0.0, 4.8, 4.8, 4.7], "r²SCAN+rVV10": [-0.42, 0.0, 4.8, 4.8, 4.7], "optB88-vdW": [-0.52, 0.0, 4.8, 4.8, 4.7], "RPBE": [0.23, 0.23, -1.0, -0.3, 0.2]}, {"step": "SiCl4* → SiCl3* + Cl*", "rev-vdW-DF2": [-1.06, 0.61, 5.9, 7.0, 7.8], "r²SCAN+rVV10": [-1.16, 0.79, 4.0, 5.4, 6.4], "optB88-vdW": [-1.07, 0.62, 5.8, 7.0, 7.8], "RPBE": [-0.8, 1.05, 1.3, 3.2, 4.5], "bonds_at_the_saddle": "Si–Cl 2.27 Å", "log10_prefactor": 12.4}, {"step": "SiCl3* → SiCl2* + Cl*", "rev-vdW-DF2": [0.07, 0.85, 3.6, 5.1, 6.2], "r²SCAN+rVV10": [0.15, 1.01, 1.8, 3.7, 5.0], "optB88-vdW": [0.09, 0.93, 2.7, 4.4, 5.6], "RPBE": [0.03, 1.05, 1.4, 3.3, 4.7], "bonds_at_the_saddle": "Si–Cl 2.32 Å", "log10_prefactor": 12.6}, {"step": "SiCl2* → SiCl* + Cl*", "rev-vdW-DF2": [-0.21, 0.19, 10.7, 11.0, 11.2], "r²SCAN+rVV10": [-0.26, 0.22, 10.4, 10.8, 11.0], "optB88-vdW": [-0.19, 0.22, 10.3, 10.7, 11.0], "RPBE": [-0.19, 0.22, 10.3, 10.7, 11.0], "bonds_at_the_saddle": "Si–Cl 2.41 Å", "log10_prefactor": 12.7}, {"step": "SiCl* → Cl* + Si*", "rev-vdW-DF2": [-0.56, 0.34, 9.0, 9.7, 10.1], "r²SCAN+rVV10": [-0.58, 0.38, 8.5, 9.2, 9.7], "optB88-vdW": [-0.59, 0.35, 8.9, 9.5, 10.0], "RPBE": [-0.55, 0.43, 8.1, 8.9, 9.4], "bonds_at_the_saddle": "Si–Cl 3.57 Å", "log10_prefactor": 12.6}, {"step": "Ni3Si2(s) + Si* → 3 NiSi(s)", "reaction_energy_eV": {"rev-vdW-DF2": -0.52, "r²SCAN+rVV10": -0.54, "optB88-vdW": -0.48, "RPBE": -0.37}}]}, {"dose": "H2", "sum": "2 H2(g) + 4 Cl* → 4 HCl(g)", "steps": [{"step": "H2(g) → H2*", "times": "2", "rev-vdW-DF2": [-0.05, 0.0, 5.8, 5.7, 5.7], "r²SCAN+rVV10": [-0.04, 0.0, 5.8, 5.7, 5.7], "optB88-vdW": [-0.06, 0.0, 5.8, 5.7, 5.7], "RPBE": [0.02, 0.02, 5.8, 5.7, 5.7]}, {"step": "H2* → 2 H*", "times": "2", "rev-vdW-DF2": [-0.52, 0.8, 1.8, 3.0, 3.9], "r²SCAN+rVV10": [-0.79, 0.79, 1.9, 3.2, 4.0], "optB88-vdW": [-0.54, 0.83, 1.5, 2.8, 3.7], "RPBE": [-0.45, 0.91, 0.6, 2.1, 3.1], "bonds_at_the_saddle": "H–H 1.08 Å", "log10_prefactor": 10.1}, {"step": "Cl* + H* → HCl*", "times": "4", "rev-vdW-DF2": [1.38, 1.63, -3.2, -0.4, 1.7], "r²SCAN+rVV10": [1.62, 1.89, -6.0, -2.6, -0.3], "optB88-vdW": [1.44, 1.69, -3.9, -0.9, 1.2], "RPBE": [1.24, 1.66, -3.6, -0.6, 1.4], "bonds_at_the_saddle": "Cl–H 1.53 Å", "log10_prefactor": 14.0}, {"step": "HCl* → HCl(g)", "times": "4", "rev-vdW-DF2": [0.2, 0.2, 12.0, 12.2, 12.3], "r²SCAN+rVV10": [0.2, 0.2, 12.0, 12.2, 12.3], "optB88-vdW": [0.23, 0.23, 11.7, 11.9, 12.1], "RPBE": [-0.01, 0.0, 13.0, 13.1, 13.1], "log10_prefactor": 13.9}]}]}, "competing_reactions": {"fastest_steps_of_each_reactant_and_ligand": {"Ni(iPr-dad)2*": [{"step": "Ni(iPr-dad)2* → Ni(iPr-dad)2(g)", "rev-vdW-DF2": [1.28, 1.28, 5.9, 8.1, 9.6], "r²SCAN+rVV10": [1.39, 1.39, 4.7, 7.1, 8.8], "optB88-vdW": [1.49, 1.49, 3.6, 6.2, 8.0], "RPBE": [-0.45, 0.0, 13.0, 13.1, 13.1], "log10_prefactor": 19.3}, {"step": "Ni(iPr-dad)2* → Ni(iPr-dad)* + iPr-dad*", "values": "as above"}, {"step": "Ni(iPr-dad)2* → Ni(CH3CH(CH3)NCHCNCH(CH3)CH3)(iPr-dad)* + H*", "rev-vdW-DF2": [-2.12, 1.25, 1.0, 3.1, 4.5], "r²SCAN+rVV10": [-2.51, 1.27, 0.9, 2.9, 4.4], "optB88-vdW": [-2.08, 1.31, 0.4, 2.6, 4.1], "RPBE": [-1.0, 1.23, 1.2, 3.2, 4.7], "bonds_at_the_saddle": "C–H 1.60 Å", "log10_prefactor": 14.1}], "SiCl4*": [{"step": "SiCl4* → SiCl4(g)", "rev-vdW-DF2": [0.4, 0.4, 12.0, 12.6, 12.9], "r²SCAN+rVV10": [0.42, 0.42, 11.8, 12.4, 12.8], "optB88-vdW": [0.52, 0.52, 10.8, 11.6, 12.1], "RPBE": [-0.23, 0.0, 13.0, 13.1, 13.1], "log10_prefactor": 16.1}, {"step": "SiCl4* → SiCl3* + Cl*", "values": "as above"}], "H2*": [{"step": "H2* → H2(g)", "rev-vdW-DF2": [0.05, 0.05, 11.3, 11.2, 11.1], "r²SCAN+rVV10": [0.04, 0.04, 11.4, 11.3, 11.2], "optB88-vdW": [0.06, 0.06, 11.1, 11.1, 11.0], "RPBE": [-0.02, 0.0, 12.0, 11.8, 11.6], "log10_prefactor": 11.6}, {"step": "H2* → 2 H*", "values": "as above"}], "iPr-dad*": [{"step": "iPr-dad* → CH3CH(CH3)NCHCNCH(CH3)CH3* + H*", "values": "as above"}, {"step": "iPr-dad* → CH3CH(CH3)NCHCH* + CH3CH(CH3)N*", "rev-vdW-DF2": [0.41, 1.45, -2.2, 0.3, 2.2], "r²SCAN+rVV10": [0.54, 1.55, -3.3, -0.6, 1.4], "optB88-vdW": [0.35, 1.46, -2.3, 0.3, 2.1], "RPBE": [0.41, 1.61, -4.0, -1.1, 0.9], "bonds_at_the_saddle": "C–N 2.00 Å", "log10_prefactor": 13.1}, {"step": "iPr-dad* → iPr-dad(g)", "rev-vdW-DF2": [2.68, 2.68, -8.4, -3.6, -0.2], "r²SCAN+rVV10": [2.99, 2.99, -11.7, -6.3, -2.6], "optB88-vdW": [2.84, 2.84, -10.0, -5.0, -1.4], "RPBE": [0.89, 0.89, 10.7, 12.1, 13.1], "log10_prefactor": 20.0}]}, "the_precursor_alone": {"about": "One dose and purge of the precursor on the clean face at 400 °C, in rev-vdW-DF2's simulation.", "gases_given_off_less_taken_up_per_nm2": {"H2(g)": 2.1, "C2H4(g)": 1.6, "CH3C(CH2)NH2(g)": 1.5, "C2H2(g)": 1.0, "Ni(iPr-dad)2(g)": -1.0, "CH2CNH(g)": 0.98, "HCN(g)": 0.31}, "left_on_each_nm2": {"Si*": 1.5, "CH2C(CH2)N*": 1.1, "CH3*": 0.68, "CHCN*": 0.24}, "one_of_its_routes": "NiSi2(s) + Ni(iPr-dad)2(g) → 2 NiSi(s) + 2 CH3C(CH2)NH2(g) + 2 CH2C(CH2)N* + 2 C2H2(g) + 3 H2(g)", "steps": [{"step": "Ni(iPr-dad)2(g) → Ni(iPr-dad)2*", "values": "as above"}, {"step": "Ni(iPr-dad)2* → Ni(iPr-dad)* + iPr-dad*", "values": "as above"}, {"step": "Ni(iPr-dad)* → Ni* + iPr-dad*", "values": "as above"}, {"step": "iPr-dad* → CH3CH(CH3)NCHCNCH(CH3)CH3* + H*", "times": "2", "values": "as above"}, {"step": "CH3CH(CH3)NCHCNCH(CH3)CH3* → CH3CH(CH3)NCHCNC(CH3)CH3* + H*", "times": "2", "values": "as above"}, {"step": "CH3CH(CH3)NCHCNC(CH3)CH3* → CH3CH(CH3)NCHCNC(CH2)CH3* + H*", "times": "2", "values": "as above"}, {"step": "CH3CH(CH3)NCHCNC(CH2)CH3* → CH3CH(CH3)NCHC* + CH3C(CH2)N*", "times": "2", "values": "as above"}, {"step": "CH3CH(CH3)NCHC* → CH3C(CH3)NCHC* + H*", "times": "2", "values": "as above"}, {"step": "CH3C(CH3)NCHC* → CH3C(CH2)NCHC* + H*", "times": "2", "values": "as above"}, {"step": "CH3C(CH2)NCHC* → CH2C(CH2)NCHC* + H*", "times": "2", "values": "as above"}, {"step": "CH2C(CH2)NCHC* → CH2C(CH2)N* + CHC*", "times": "2", "values": "as above"}, {"step": "CH3C(CH2)N* + H* → CH3C(CH2)NH*", "times": "2", "values": "as above"}, {"step": "CH3C(CH2)NH* + H* → CH3C(CH2)NH2*", "times": "2", "values": "as above"}, {"step": "CH3C(CH2)NH2* → CH3C(CH2)NH2(g)", "times": "2", "values": "as above"}, {"step": "CHC* + H* → C2H2*", "times": "2", "values": "as above"}, {"step": "C2H2* → C2H2(g)", "times": "2", "rev-vdW-DF2": [1.91, 1.91, -2.3, 1.1, 3.5], "r²SCAN+rVV10": [2.12, 2.12, -4.6, -0.8, 1.9], "optB88-vdW": [1.86, 1.86, -1.7, 1.6, 3.9], "RPBE": [1.28, 1.28, 4.4, 6.7, 8.2], "log10_prefactor": 17.9}, {"step": "2 H* → H2*", "times": "3", "rev-vdW-DF2": [0.52, 1.32, 0.0, 2.3, 3.9], "r²SCAN+rVV10": [0.79, 1.58, -2.8, 0.0, 1.9], "optB88-vdW": [0.54, 1.36, -0.5, 1.9, 3.5], "RPBE": [0.45, 1.36, -0.5, 1.9, 3.5], "bonds_at_the_saddle": "H–H 1.08 Å", "log10_prefactor": 13.9}, {"step": "H2* → H2(g)", "times": "3", "values": "as above"}, {"step": "Ni* → Ni(s)", "values": "as above"}, {"step": "NiSi2(s) → NiSi(s) + Si*", "times": "2", "reaction_energy_eV": {"rev-vdW-DF2": 0.1, "r²SCAN+rVV10": 0.3, "optB88-vdW": -0.01, "RPBE": 0.04}}, {"step": "1/2 Ni(s) + Si* → 1/2 NiSi2(s)", "times": "2", "values": "as above"}]}, "by_thermodynamics": {"about": "Each reactant's most favourable overall reaction by itself or with the film, whatever its rate, among the calculated solids and this network's gases, by rev-vdW-DF2's free energy at 300 °C.", "Ni(iPr-dad)2": {"reaction": "20 NiSi2(s) + Ni(iPr-dad)2(g) → Si3N4(s) + 21 NiSi(s) + 16 SiC(s) + 16 H2(g)", "electronic energy, and free energy at 200, 300 and 400 °C with each gas at 1 bar, in eV": {"rev-vdW-DF2": [-14.26, -24.87, -26.33, -27.83], "r²SCAN+rVV10": [-13.74, -24.35, -25.81, -27.31], "optB88-vdW": [-16.44, -27.04, -28.51, -30.01], "RPBE": [-8.1, -18.71, -20.17, -21.67]}, "agreement": "The functionals agree on the sign at 300 °C, where they differ by up to 8.34 eV, or 33% of its mean size."}, "SiCl4": "none", "H2": "none"}, "decomposition_in_the_gas": {"method": "Single points in Gaussian bases in our DFT code, on PBE0-D3(BJ) structures, for the single steps that a search with the learned potential OrbMol-v2 found likeliest. Saddles have transition-state theory's rates, and bonds that break without one a ceiling, from rejoining at every collision. The rates are for 10 Pa of the vapour in 100 Pa of N2, and are forward ones alone, so less is lost where the products rejoin. Surfaces, chains and routes of several steps aren't counted, and can be far faster. Against 5 measured rates of silanes' and aluminium alkyls' eliminations at high pressure, the rates were off by a mean factor of 18.1 in ωB97M-V, 19.8 in PBE0-D3(BJ) and 86.0 in r²SCAN-D4. As free-energy barriers, in ωB97M-V, 8 differences between them of over 0.2 eV (0.68 on average) were 29% off, and 100% had the right sign. So ωB97M-V missed our pass mark (tenfold, with differences under 50% off and 85% right in sign). No transition metal's rate was checked, nor the slowing at low pressure. These rates aren't in the simulation.", "Ni(iPr-dad)2": {"fastest_at_400_°C": "Ni(iPr-dad)2 → Ni(iPr-dad) + iPr-dad", "doubts": ["Some of these results are doubtful; see the notes after them."], "log10 of a ceiling on the calculated channels' forward rate per second at 200, 300 and 400 °C": {"ωB97M-V": [-4.8, -0.2, 3.0], "PBE0-D3(BJ)": [-4.6, -0.4, 2.6], "r²SCAN-D4": [-3.1, 0.8, 3.5], "ωB97M(2)": [-3.0, 1.3, 4.3]}, "notes_on_the_results": {"doubts": ["The fastest channel, Ni(iPr-dad)2 → Ni(iPr-dad) + iPr-dad, needs a change of spin, so its real rate may be lower by many powers of ten."]}}, "SiCl4": {"fastest_at_400_°C": "SiCl4 → SiCl3 + Cl", "log10 of a ceiling on the calculated channels' forward rate per second at 200, 300 and 400 °C": {"ωB97M-V": [-33.7, -25.2, -19.3], "PBE0-D3(BJ)": [-31.8, -23.6, -18.0], "r²SCAN-D4": [-31.6, -23.5, -17.9], "ωB97M(2)": [-33.3, -24.9, -19.1], "CCSD(T)": [-32.7, -24.4, -18.6]}}, "H2": {"fastest_at_400_°C": "H2 → 2 H", "log10 of a ceiling on the calculated channels' forward rate per second at 200, 300 and 400 °C": {"ωB97M-V": [-39.8, -31.6, -25.8], "PBE0-D3(BJ)": [-38.0, -30.1, -24.5], "r²SCAN-D4": [-39.4, -31.3, -25.6], "ωB97M(2)": [-39.8, -31.6, -25.8], "CCSD(T)": [-40.2, -31.9, -26.1]}}}}, "simulated_growth": {"about": "Simulated every 25 °C. Growth is the metal's atoms a nm² in the last cycle, and counts from 0.15. It's unlimited, as in chemical vapour deposition, if it's over 30 or if a dose of the precursor by itself still deposits over a quarter as much after 200 to 1,900 s of it, on the shared steps, which lack any traps or routes that this cycle's add. That deposit may then still be changing, by tenfold or more. What one reactant deposits otherwise is named at about that share, and etching is a net loss of the metal. Such rates assume an endless supply of gas. Self-limited growth needn't be saturated, since the cycle may clear the residues that stop a reactant by itself. A window is where growth is self-limited, the metal's share of the deposit is within 9 at.% of the film's, the precursor doesn't go on depositing with its residues, and no foreign solid is named. One is named only if it's favoured at the end of every dose (in unlimited growth, of the precursor's), among the elements and the incomplete set of compounds, nearly all binary, that were calculated. The face also has to hold over one atom a nm² of each of its foreign elements, even if only in whole ligands, so a solid may be favoured within a window too. Of several, the one that gains most for each of its atoms is named, though another may be more stable. All four functionals put every checked deposition from a halide, a carbonyl or RuO4 too far uphill, by about half of its enthalpy's mean size, so a lack of growth, or etching, may be false even where they agree.", "doubt": "Any metal from the precursor by itself grows at this compound face's rates, though it would soon cover the face, so such growth may be false. The precursor's carbon has no sink in the model's main runs, so any that stays shuts the face, and limits the growth by assumption. A lack of deposition by the precursor alone, or a window's upper end, is therefore no sign that it's stable. In the other limit, if its carbon can also become graphite with no barrier, which may be too easy, the precursor alone first goes on depositing at 400 °C in rev-vdW-DF2. Only bare C atoms and chains become graphite, so any other fragments can jam the face, and delay that by over 100 K.", "rev-vdW-DF2": {"outcomes": {"50 to 150 °C": "no growth of NiSi2", "175 °C": "no growth of NiSi2, with solid C favoured", "200 °C": "no growth of NiSi2, with solid SiC favoured", "225 to 325 °C": "no growth of NiSi2, with solid C favoured", "350 to 375 °C": "self-limited growth, off the film's composition, with solid C favoured", "400 to 600 °C": "unlimited growth, off the film's composition, with solid C favoured", "625 to 650 °C": "unlimited growth, off the film's composition"}, "°C": [100, 150, 200, 250, 300, 350, 400], "Ni in a cycle": [0, 0, 0.008, 0.037, 0.066, 0.29, 0.83], "Si in a cycle": [0, 0, 0, 0.017, 0.054, 0.27, 0.73], "Ni from the precursor alone, with no sink for its carbon": [0, 0, 0, 0, 0, 0.023, 0.32], "Ni from the precursor alone, if its residues can form solids, and its carbon graphite, with no barrier": [0, 0, 0, 0, 0, 0.024, 0.33], "still_changing_in_the_last_cycle": "250 to 275 °C", "C left in broken ligands by its first dose": [1.6, 4.6, 11, 9.9, 8.2, 7.3, 4.5], "at_325_°C_where_the_cycles_give_no_growth": {"left_on_each_nm2": {"Cl*": 3.2, "CH3*": 1.7, "CH2C(CH2)N*": 0.87, "CH2C(CH2)NH*": 0.082}, "most_limiting_step": "CH2C(CH2)NH2* + H* → CH3C(CH2)NH2*, in the dose and purge of H2. Its barrier on the bare face is 0.87 eV. Made ten times faster both ways, it raises the growth a few cycles later from 0.15 to 0.25, the most of 31 tried that pile up no residue. Over the last 20 of 200 more cycles the mean growth is 0.23 with that haste, and 0.15 without."}}, "r²SCAN+rVV10": {"outcomes": {"50 to 250 °C": "no growth of NiSi2", "275 to 350 °C": "no growth of NiSi2, with solid C favoured", "375 to 400 °C": "self-limited growth, off the film's composition, with solid C favoured", "425 to 650 °C": "unlimited growth, off the film's composition, with solid C favoured"}, "°C": [100, 150, 200, 250, 300, 350, 400], "Ni in a cycle": [0, 0, 0, 0.015, 0.036, 0.072, 0.23], "Si in a cycle": [0, 0, 0, 0, 0, 0.026, 0.12], "Ni from the precursor alone, with no sink for its carbon": [0, 0, 0, 0, 0, 0, 0.011], "Ni from the precursor alone, if its residues can form solids, and its carbon graphite, with no barrier": [0, 0, 0, 0, 0, 0, 0], "still_changing_in_the_last_cycle": "300 and 400 °C", "C left in broken ligands by its first dose": [4.3, 7.6, 12, 10, 8.6, 7.5, 6.5], "at_350_°C_where_the_cycles_give_no_growth": {"left_on_each_nm2": {"Cl*": 2.5, "CH3*": 2.3, "CH2C(CH2)N*": 0.16, "H*": 0.11}, "most_limiting_step": "Ni(iPr-dad)2* → Ni(iPr-dad)* + iPr-dad*, in the dose and purge of Ni(iPr-dad)2. Its barrier on the bare face is 0.80 eV. Made ten times faster both ways, it raises the growth a few cycles later from 0.072 to 0.18, the most of 33 tried that pile up no residue. Over the last 20 of 200 more cycles the mean growth is 0.12 with that haste, and 0.053 without."}}, "optB88-vdW": {"outcomes": {"50 to 150 °C": "no growth of NiSi2", "175 to 225 °C": "no growth of NiSi2, with solid Si3N4 favoured", "250 to 325 °C": "no growth of NiSi2, with solid C favoured", "350 to 375 °C": "self-limited growth, off the film's composition, with solid C favoured", "400 to 650 °C": "unlimited growth, off the film's composition, with solid C favoured"}, "°C": [100, 150, 200, 250, 300, 350, 400], "Ni in a cycle": [0, 0, 0.0054, 0.025, 0.064, 0.35, 1.4], "Si in a cycle": [0, 0, 0, 0.019, 0.045, 0.18, 0.7], "Ni from the precursor alone, with no sink for its carbon": [0, 0, 0, 0, 0, 0.023, 0.54], "Ni from the precursor alone, if its residues can form solids, and its carbon graphite, with no barrier": [0, 0, 0, 0, 0, 0.025, 0.58], "still_changing_in_the_last_cycle": "250 °C", "C left in broken ligands by its first dose": [0.22, 3.7, 10, 10, 10, 11, 7.7], "at_325_°C_where_the_cycles_give_no_growth": {"left_on_each_nm2": {"Cl*": 3.6, "CH2C(CH2)N*": 2.4, "CH3*": 1.3, "CH2C(CH2)NH*": 0.076}, "most_limiting_step": "CH2C(CH2)NH2* + H* → CH3C(CH2)NH2*, in the dose and purge of Ni(iPr-dad)2. Its barrier on the bare face is 0.87 eV. Made ten times faster both ways, it raises the growth a few cycles later from 0.14 to 0.34, the most of 33 tried that pile up no residue. Over the last 20 of 200 more cycles the mean growth is 0.25 with that haste, and 0.14 without."}}, "RPBE": {"outcomes": {"50 to 650 °C": "no growth of NiSi2"}, "°C": [100, 150, 200, 250, 300, 350, 400], "Ni in a cycle": [0, 0, 0, 0, 0, 0, 0], "Si in a cycle": [0, 0, 0, 0, 0, 0, 0], "Ni from the precursor alone, with no sink for its carbon": [0, 0, 0, 0, 0, 0, 0], "Ni from the precursor alone, if its residues can form solids, and its carbon graphite, with no barrier": [0, 0, 0, 0, 0, 0, 0], "C left in broken ligands by its first dose": [0, 0, 0, 0, 0, 0, 0], "at_400_°C_where_the_cycles_give_no_growth": {"left_on_each_nm2": {"Si*": 1.5}}}, "rev-vdW-DF2, if every adsorbate crowds every other": {"50 to 150 °C": "no growth of NiSi2", "175 °C": "no growth of NiSi2, with solid C favoured", "200 °C": "no growth of NiSi2, with solid Si3N4 favoured", "225 to 350 °C": "no growth of NiSi2, with solid C favoured", "375 °C": "self-limited growth, off the film's composition, with solid C favoured", "400 to 450 °C": "self-limited growth, off the film's composition", "475 to 625 °C": "self-limited growth, off the film's composition; the precursor by itself deposits more if its residues can form Ni3C (which is unstable to its elements at 300 °C, and so stands for an impure film)", "650 °C": "no growth of NiSi2; the precursor by itself deposits more if its residues can form Ni3C (which is unstable to its elements at 300 °C, and so stands for an impure film)"}, "rev-vdW-DF2, if a metal atom can join or leave the film with one halogen, as at a kink": {"50 to 150 °C": "no growth of NiSi2", "175 °C": "no growth of NiSi2, with solid C favoured", "200 °C": "no growth of NiSi2, with solid SiC favoured", "225 to 325 °C": "no growth of NiSi2, with solid C favoured", "350 to 375 °C": "self-limited growth, off the film's composition, with solid C favoured", "400 to 600 °C": "unlimited growth, off the film's composition, with solid C favoured", "625 to 650 °C": "unlimited growth, off the film's composition"}}, "one_simulated_cycle": {"about": "Cycle 94 of rev-vdW-DF2's simulation at 375 °C, on each nm². Only the largest amounts are given.", "doses": [{"dose": "Ni(iPr-dad)2", "gases_given_off_less_taken_up": {"H2(g)": 1.2, "C2H4(g)": 0.71, "CH3C(CH2)NH2(g)": 0.67, "Ni(iPr-dad)2(g)": -0.52, "C2H2(g)": 0.52, "HCl(g)": 0.38, "CH2CNH(g)": 0.31}, "left_after_its_purge": {"Cl*": 1.7, "CH3*": 1.2, "CH2C(CH2)N*": 1.2, "CHCN*": 0.083}, "change_in_solids": {"NiSi(s)": -0.74, "Ni2Si(s)": 0.25, "Ni3Si2(s)": 0.24}}, {"dose": "SiCl4", "gases_given_off_less_taken_up": {"SiCl4(g)": -0.54, "HCl(g)": 0.42, "C2H4(g)": 0.37, "HCN(g)": 0.17, "CH2CNH(g)": 0.1, "C2H2(g)": 0.1, "H2(g)": 0.055}, "left_after_its_purge": {"Cl*": 3.4, "CH2C(CH2)N*": 0.84, "CH3*": 0.73, "CHCN*": 0.17}, "change_in_solids": {"NiSi(s)": 1.2, "Ni2Si(s)": -0.25, "Ni3Si2(s)": -0.24}}, {"dose": "H2", "gases_given_off_less_taken_up": {"H2(g)": -1.5, "HCl(g)": 1.3, "CH2CNH(g)": 0.57, "CH3C(CH2)NH2(g)": 0.17, "C2H4(g)": 0.077, "HCN(g)": 0.075, "C2H2(g)": 0.012}, "left_after_its_purge": {"Cl*": 2.1, "CH3*": 1.1, "CH2C(CH2)N*": 0.18}, "change_in_solids": {}}]}, "simulated_window_up_to_400_°C": {"rev-vdW-DF2": "none", "r²SCAN+rVV10": "none", "optB88-vdW": "none", "RPBE": "none", "agreement": "No functional has one.", "rev-vdW-DF2, if every adsorbate crowds every other": "none", "rev-vdW-DF2, if a metal atom can join or leave the film with one halogen, as at a kink": "none", "self-limited growth, without the window's other conditions": {"rev-vdW-DF2": "350 to 375 °C", "r²SCAN+rVV10": "375 to 400 °C", "optB88-vdW": "350 to 375 °C", "RPBE": "none"}}}